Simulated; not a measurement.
{"fragment": "Rh(cyclo[CCHCHCHCH])(CO)2", "formula": "RhC7H4O2", "face": "RhAl(110)", "about": "Part of a network of reactions for the thermal atomic layer deposition of RhAl on itself. The slab was cut from the crystal at rev-vdW-DF2's lattice (a = 2.990 Å), and is 6.4 Å thick, with its lowest 50% of atoms held and Al and Rh outermost. In rev-vdW-DF2 it had the lowest surface energy of 8 endings of 5 low-index faces that aren't polar, each in its smallest cell, at chemical potentials midway between those of the film's equilibria with its two neighbouring solids. In rev-vdW-DF2's tests of this slab with Cl, CO and an adatom, a finer k-mesh than the energies' moved an energy of adsorption by up to 0.04 eV (2.3%), a wider cell (where the site was the same) by 0.009 eV (0.5%), and more held layers by 0.06 eV (3.7%), where the percentages are of those energies' mean size.", "method": "Plane-wave PAW DFT. rev-vdW-DF2 made the structures and vibrations, from starts that learned potentials proposed, and r²SCAN+rVV10, optB88-vdW and RPBE are single points on those structures. optB88-vdW is close kin to rev-vdW-DF2, so their agreement shows little, and RPBE has no dispersion, so it binds large fragments too weakly. A star marks what is adsorbed. Each fragment is alone in its cell on a clean face, where a film that grows is crowded and rough. Energies are electronic, with no zero-point energy unless they say so. The slab is Al56Rh56, with its lowest 56 atoms held, in a cell of 1.77 nm² by 25 Å, with a dipole correction. Its k-mesh is 2×2 shifted for structures and 2×2 shifted for energies, which are extrapolated from a Gaussian smearing of 0.2 eV. Each energy had a search for lower electronic states. rev-vdW-DF2's also tested for a magnet, and the other methods have spin only where it found one. Free molecules and solids were relaxed in rev-vdW-DF2 too, in cells and meshes of their own, and each method has one cutoff for them and the slab. Atoms count as bonded within 1.22 times the sum of their covalent radii plus 0.1 Å, and hollows of different stacking aren't told apart. Wavenumbers are with the slab held still, so by the reduced mass the stretch of a bond to one of its atoms is too low, by up to about half where that atom is much the lighter.", "search": "The learned potential PET-MAD relaxed 112 starts, which were made by docking it at random sites. It then tried 96 changes to the lowest. Another learned potential relaxed 144 more starts. DFT relaxed 4 of the proposed structures.", "known_errors": ["Against 9 binding energies of H, O and small molecules on Ru, Rh and Ir, derived from measurements, the mean absolute error was 0.33 eV (29% of the mean size) in rev-vdW-DF2, 0.49 (43%) in r²SCAN+rVV10, 0.33 (29%) in optB88-vdW and 0.29 (25%) in RPBE. In rev-vdW-DF2, all of them were too strong. RPBE's error is mostly that of NH₃ and two alkanes, which it binds too weakly or not at all. In rev-vdW-DF2, 7 differences between them of over 0.2 eV (0.61 on average) were 25% off, and 100% had the right sign. So rev-vdW-DF2 missed our pass mark (0.2 eV and 25%, with differences under 50% off and 85% right in sign). Trends between faces are barely tested. No measured case had a halogen, a precursor or a large ligand, or was on Mo or a compound.", "In all 26 whole reactions that were checked against tabulated enthalpies (of metal halides, carbonyls and RuO₄), all four methods put the way from the gaseous precursor to the film too far uphill, by a mean 1.6 to 1.9 eV a molecule (47% to 57% of the mean size). Their spread doesn't show this error, and how it's shared among the steps is unknown.", "A random 75 early fragments were searched again, about three times as hard and from another seed. In rev-vdW-DF2 that found a state over 0.1 eV lower (3% of a mean formation energy) in 6 of them, by at most 0.8 eV. The larger ones among them had had about 50 to 65 starts on PET-MAD, where later ones have 112."], "first_starts_that_became_something_else_on_PET-MAD": {"Rh(cyclo[CCHCHCHCH])(CO)* + CO*": 10, "Rh(cyclo[C(CO)CHCHCHCH])(CO)*": 6}, "formation_energy_eV": {"reaction": "Rh(solid) + 7 CH4(g) + 2 H2O(g) → Rh(cyclo[CCHCHCHCH])(CO)2* + 14 H2(g)", "rev-vdW-DF2": 7.92, "r²SCAN+rVV10": 8.88, "optB88-vdW": 7.83, "RPBE": 10.35, "range": "2.52 eV, 29% of their mean size (1.05 eV without RPBE)", "signs": "agree"}, "in_rev-vdW-DF2": {"bonded": "Rh to 2 Al and 2 Rh; C to 1 Al (×3); C to 1 Rh (×4)", "bonds_to_the_slab_Å": {"Rh1–Al(s)": [2.4, 2.51], "Rh1–Rh(s)": [2.78, 2.79], "C2–Al(s)": [2.32], "C3–Rh(s)": [2.42], "C5–Al(s)": [2.42], "C7–Al(s)": [2.42], "C9–Rh(s)": [2.42], "C11–Rh(s)": [2.04], "C13–Rh(s)": [2.04]}, "own_bonds_Å": {"Rh1–C2": 2.05, "C2–C3": 1.45, "C3–C5": 1.44, "C5–C7": 1.41, "C2–C9": 1.44, "C7–C9": 1.44, "Rh1–C11": 2.06, "C11–O12": 1.18, "Rh1–C13": 2.05, "C13–O14": 1.18}, "bader_charge_e": -1.57, "bader_charges_e": {"Rh1": -0.3, "C2": -0.31, "C3": -0.13, "C5": -0.2, "C7": -0.2, "C9": -0.13, "C11": 0.81, "O12": -1.09, "C13": 0.81, "O14": -1.09}, "work_function_eV": {"clean": 5.02, "with_it": 5.03}, "d_band_centre_of_the_bonded_atoms_when_clean_eV": -1.62, "largest_move_of_a_slab_atom_Å": 0.18, "wavenumbers_cm-1": "56 60 81 101 103 162 192 201 201 223 236 260 280 297 363 384 399 415 443 565 577 663 710 751 803 825 827 990 998 1037 1075 1145 1253 1291 1337 1380 1823 1840 3058 3060 3080 3093", "poses_and_their_eV_above_it_on_the_structures_mesh": [["Rh to 2 Al and 2 Rh; C to 1 Al (×3); C to 1 Rh (×4)", 0.0], ["Rh to 1 Al and 2 Rh; C to 1 Al and 1 Rh; C to 1 Rh (×2)", 0.2], ["Rh to 2 Al and 2 Rh; C to 1 Rh (×4); C to 1 Al", 0.23]], "structure_Å": "Rh1 0.00 0.00 1.73; C2 1.64 1.17 2.08; C3 1.68 2.61 2.08; H4 0.82 3.25 2.34; C5 3.05 3.03 2.26; H6 3.38 4.05 2.48; C7 3.86 1.88 2.26; H8 4.93 1.86 2.48; C9 3.02 0.73 2.08; H10 3.34 -0.29 2.34; C11 -1.31 1.55 2.03; O12 -1.77 2.02 3.00; C13 1.04 -1.75 2.03; O14 1.33 -2.33 3.00; Al(s) -1.37 -0.97 -0.14; Al(s) 1.20 0.85 -0.17; Rh(s) -1.36 1.70 -0.01; Rh(s) 1.15 -1.85 -0.01; Rh(s) 1.15 3.46 -0.12; Al(s) 3.66 2.60 -0.04; Rh(s) 3.64 -0.06 -0.12"}, "notes_on_the_results": {"doubts": ["It has a ring that lies on the slab, and holds its Rh by only one carbon, so it's well on the way to splitting."]}, "run_times": ["a search for a fragment's poses with the learned potential PET-MAD (126 atoms): 1,145 s on 16 vCPUs (Intel Xeon).", "relaxations with a learned potential, and not DFT (126 atoms): 37 s on one shared H100.", "rev-vdW-DF2 relaxation of a slab, 5 runs (112 to 126 atoms): 67 to 766 s each on 16 vCPUs (AMD EPYC, Intel Xeon).", "rev-vdW-DF2 single point on a slab, with a search for lower electronic states, 3 runs (112 to 126 atoms): 44 to 898 s each on 16 vCPUs (AMD EPYC, Intel Xeon).", "r²SCAN+rVV10 single point on a slab, with a search for lower electronic states, 2 runs (112 to 126 atoms): 207 to 861 s each on 16 vCPUs (AMD EPYC, Intel Xeon).", "optB88-vdW single point on a slab, with a search for lower electronic states, 2 runs (112 to 126 atoms): 51 to 58 s each on 16 vCPUs (AMD EPYC).", "RPBE single point on a slab, with a search for lower electronic states, 2 runs (112 to 126 atoms): 37 to 45 s each on 16 vCPUs (AMD EPYC).", "rev-vdW-DF2 force constants of an adsorbate by finite differences in the DFT code, 3 runs (126 atoms): 1,021 to 1,978 s each on 16 vCPUs (AMD EPYC, Intel Xeon)."]}